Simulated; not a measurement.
{"title": "Selective deposition: binding and first reactions of MoOF₄ [tetrafluorooxomolybdenum] on wurtzite CoO(0001) with 5.7 bridging OH per nm² (a model of cobalt's native oxide)", "notation": "A star marks what is bound to the surface.", "series": [{"series": "Selective deposition: MoOF₄ [tetrafluorooxomolybdenum] on each surface", "what_changes": "the surface"}, {"series": "Selective deposition: each precursor on wurtzite CoO(0001) with 5.7 bridging OH per nm² (a model of cobalt's native oxide)", "what_changes": "the precursor"}], "method": {"slab": "The slab was cut from the bulk crystal, with 3 bilayers, an OH across each pair of top Co, and H on half of its back's O, so that every Co is Co(II) with four bonds. The whole slab was relaxed, and its lowest bilayer then held. An anneal with a learned potential moved half of the OH to other pairs, which r²SCAN+rVV10 found lower. Its moments are opposed, in the lowest collinear order that a search found, and its lattice is kept hexagonal. For this record DFT relaxed all but the 40 held atoms of the slab's 120 (Co₄₈H₁₆O₅₆), in a periodic cell of 12.74 by 12.74 Å at 120° (1.40 nm²) that is 27.5 Å high.", "dft": "Plane-wave PAW DFT in our DFT code, with a cutoff of 570 eV (around which the plane waves fade out), the Γ point alone, Gaussian smearing of 0.01 eV and a dipole correction. Each gas is one molecule in a box, at the same cutoff. Structures were converged on r²SCAN+rVV10's own forces, to 0.03 eV/Å unless a doubt says otherwise, by our optimiser, in which a learned potential only chooses the next point. Each energy is then a single point with a search for lower electronic states, magnetic ones included. That search keeps the slab's magnetic order. The values in HSE06-D3(BJ), optB88-vdW and rev-vdW-DF2 are such single points on r²SCAN+rVV10's structures, and not those methods' own minima or saddles. ωB97M-V was run only where r²SCAN+rVV10 gives the slab a gap of over 1.2 eV in all the states concerned.", "search_for_poses": "Poses of the whole molecule were proposed by the learned potential PET-MAD-S 1.6.0, the learned potential PET-OMat-S 1.0.0 and another learned potential, from 288 starts and by brief heating. DFT relaxed 6 of the lowest. The bound state is the lowest that stayed whole, of those and of the reactions' own starts, and a lower one may exist.", "search_for_reactions": "The sorts of reaction were chosen by rule, from the molecule's groups and the face's sites. Each was searched with the potential PET-MAD (PET-MAD-S 1.6, learned from r²SCAN without spin), with D3(BJ) added, from many docked starts at a few sites of each kind and from the lowest poses, by climbing from half-made bonds and by driving them. A second search with a learned potential proposed further paths. DFT followed the likeliest paths of the likeliest sorts, going by their tops and by how firmly their products are held. A product is its own path's, and a lower one may lie at another site. A saddle has a negative curvature in DFT, and was followed down on both sides. No barrier was searched for between the gas, the bound state and a path's own start. A lower path, or another reaction altogether, may exist.", "warnings": "The optimiser's points go through the program's interface for dynamics, which can warn of a trajectory's energy whenever the search jumps to an unrelated structure. A real change of electronic state at a given structure shows against its single point, and is then listed as a doubt.", "states": "All of these are r²SCAN+rVV10's, unless a key names another method. An atom's number is its place in the cell, and a bonded neighbour is any atom within about 1.3 times the sum of the covalent radii, which at a saddle can be a mere contact. Energies count from the surface before the step, with any arriving gas far away. An imaginary wavenumber is from DFT's curvature along a direction that the optimiser's model gave, so its size is a lower limit. Atoms' moments are Hirshfeld's. A slab's gap and edges are those of the whole thin slab at its k-points, surface states and underside included, so they aren't the material's own. Where a molecule has no bound empty level, its LUMO is a state of its box. The dipole is the whole cell's, and is positive where its positive end is on top. Lists of vibrations hold the other atoms still, and so can give a smaller imaginary one. Positions are those of the molecule and the atoms that hold it, with the vacuum along +z."}, "known_errors": ["This method's transition states missed our check against measurements: r²SCAN+rVV10 put 18 of 19, mostly of small molecules on silicon and metals, lower against the gas than experiments do, and was off by 0.38 eV on average (76% of their mean size, or 3.7 decades in a rate at 250 °C), and rev-vdW-DF2 by 0.30 eV (59%). A second check judged r²SCAN+rVV10's mean errors by pass marks that we fixed beforehand. Its measurements are mostly of small molecules, and its desorptions mostly of weakly bound ones, near 200 K. The 55 free-energy barriers to desorption from metals were 22% off, mostly too high, which passes, but is no better than guessing one value for all (rev-vdW-DF2 was 30% off, mostly too low, and misses). Without Au and Ag r²SCAN+rVV10's error is 32%, which would miss. The 31 on bare oxides and graphite were 18% off, which passes (rev-vdW-DF2 was 29% off, and misses). The 20 prefactors of desorption were 1.5 decades off, mostly too high, which only just passes, but is no better than guessing one value for all. The 16 free-energy barriers to a first reaction on metals were 26% off, mostly too low, which misses (rev-vdW-DF2 was 26% off, mostly too low, and misses). The 14 free-energy barriers to a layer's decomposition on metals were 51% off, mostly too high, which misses, and is no better than guessing one value for all (rev-vdW-DF2 was 50% off, and misses). The worst was four times too high, in a perfect layer that left its fragments no free site, and 3 more layers gave no value. The 10 chances that a precursor reacts at a collision were 4.2 decades off, too high in 8, which misses, and is no better than guessing one value for all (rev-vdW-DF2 was 4.0 decades off, too high in 8, and misses). About half of those references are our estimates from the dose that saturates a face, whereas the calculation is for its best site. The 12 chances that H₂ or CH₄ reacts at a collision with a metal were 1.6 decades off, too high in 12, which passes (rev-vdW-DF2 was 1.0 decades off, too high in 10, and passes). The 43 full layers' densities were 27% off, which misses. On metals the outcome was right for 42 of 43 molecules that react on heating, and 18 of 27 that leave whole, which misses. Another 5 of its slowest cases hadn't ended. No rate was checked for a precursor of Mo, Ru or Hf, on a native oxide, or for any precursor on a layer.", "In r²SCAN+rVV10, 39 bound states moved by 0.02 eV on average (1% of the binding), and by 0.2 eV at most. The tops of 34 fastest reactions moved by 0.11 eV (11% of the barrier): four were lower by 0.1 to 0.5 eV, and three were higher, the worst by 0.8 and 1.2 eV. Once a slower reaction's top fell by 0.5 eV, which made it the fastest. Both searches share their potentials and their rules for sites, so they can miss the same path.", "Four cases with cobalt's spin, three of them on its oxide, were repeated in VASP as r²SCAN+rVV10 single points. Of their 14 energies, 12 agree within 0.03 eV (by 1% of their mean size, on average). The other two are 0.4 and 1.1 eV higher in VASP (32% and 24%), which kept another spin in the first, and probably another electronic state in the second. Two repeats on the metal didn't finish.", "Outside the rates, energies are electronic ones, extrapolated to no smearing, with no zero-point, thermal or entropy terms and no spin–orbit coupling. They hold for this slab and coverage, and the slab's size wasn't varied for this case.", "The face is one ideal slab, without steps, defects or impurities other than any that its description names, and it carries one such molecule in each cell.", "These are calculated steps on ideal slabs, and no forecast of whether or where a film grows, even where the methods agree. A rule that we built on such steps called 22 of 50 published cases of selective deposition rightly (44%), where always saying “no selectivity” gets 25.", "On the cobalt oxide, rev-vdW-DF2 and optB88-vdW nearly close the slab's gap (to 0.1 and 0.2 eV, against 0.9 in r²SCAN+rVV10 and 2.6 in HSE06-D3(BJ)), so their values there deserve less trust. For two layers' loss by heat they put the products 0.4 to 1.1 eV (18 to 36%) below r²SCAN+rVV10's, where HSE06-D3(BJ) put them 0.3 eV above."], "doubts": ["A real native oxide is disordered, has the metal beneath it, and is closer to Co(OH)₂ and rock-salt CoO, whose Co has six bonds. Wurtzite stands in for those because a rock-salt slab had several orbital states within about 0.1 eV, between which repeated runs differed. No Hubbard U is applied to Co.", "Some of these results are doubtful; see the notes after them."], "binding": {"value": {"quantity": "adsorption energy, which is negative where it binds. With its sign turned it's the barrier to desorption, if none lies in the way of adsorption", "eV": {"r²SCAN+rVV10": -2.86, "HSE06-D3(BJ)": -2.83, "optB88-vdW": -2.74, "rev-vdW-DF2": -2.55}, "agreement": "The slab's 4 methods with dispersion agree on the sign, and span 0.31 eV, or 11% of r²SCAN+rVV10's value."}, "relaxed_poses_above_the_lowest_in_r²SCAN+rVV10_eV": "0.00, 0.26, 0.51, 0.64, 0.81, 0.89. These are the relaxations' own energies, before any search for a lower magnetic state.", "held_by": "1 bond between its Mo and the face's O, 1 bond between its O and the face's Co, 1 bond between its F and the face's Co, 1 hydrogen bond between its F and the face's H and 1 hydrogen bond between its O and the face's H", "shortest_distances_Å": {"its Mo to the face's O": 1.78, "its O to the face's Co": 1.92, "its F to the face's Co": 1.94}, "its_most_stretched_bond": "Mo–F, by 12%", "states": {"the surface alone": {"bonded_neighbours_Å": {"Co85": "O70 1.96, O111 1.98, O69 1.99, O65 2.00", "O111": "H112 0.96, Co85 1.98, Co84 1.99"}, "bader_charges_e": {"Co85": 1.29, "O111": -1.24}, "moments_muB": {"cell": 0.0, "Co88": 2.56, "Co85": -2.56, "Co86": 2.56, "Co87": -2.56}, "gap_eV": {"r²SCAN+rVV10": 0.94, "HSE06-D3(BJ)": 2.61}, "band_edges_from_the_vacuum_eV": {"r²SCAN+rVV10": {"highest_filled": -4.19, "lowest_empty": -3.25}, "HSE06-D3(BJ)": {"highest_filled": -5.26, "lowest_empty": -2.65}}, "dipole_e_Å": -0.71}, "the free molecule": {"bonded_neighbours_Å": {"Mo121": "O122 1.65, F125 1.84, F123 1.84, F124 1.84, F126 1.84", "O122": "Mo121 1.65"}, "bader_charges_e": {"Mo121": 3.0, "O122": -0.69}, "homo_lumo_gap_eV": {"r²SCAN+rVV10": 4.72, "HSE06-D3(BJ)": 6.05}}, "the bound molecule": {"bonded_neighbours_Å": {"Co85": "O122 1.92, O70 1.95, O69 1.96, O65 1.99", "O111": "Mo121 1.78, Co84 1.89", "Mo121": "O122 1.77, O111 1.78, F125 1.85, F124 1.89, F126 1.97, F123 2.07", "O122": "Mo121 1.77, Co85 1.92"}, "bader_charges_e": {"Co85": 1.33, "O111": -1.01, "Mo121": 2.98, "O122": -1.0, "sum over the atoms from the gas": -0.69}, "moments_muB": {"cell": 0.0, "Co94": -2.56, "Co93": 2.56, "Co96": -2.56, "Co95": 2.55}, "gap_eV": {"r²SCAN+rVV10": 0.94, "HSE06-D3(BJ)": 2.42}, "dipole_e_Å": -1.73}}, "vibrations": {"method": "r²SCAN+rVV10, harmonic, with imaginary wavenumbers written as negative", "moving_atoms": "H2F4MoO3", "zero_point_energy_less_the_reactants_eV": 0.04, "wavenumbers_per_cm": [3374, 3209, 1637, 911, 842, 825, 781, 680, 666, 632, 501, 455, 428, 401, 375, 357, 322, 309, 282, 219, 215, 183, 173, 165, 143, 117, 100, 64, 53, 41]}, "positions_Å": "O65 1.57 0.94 12.21; O69 4.90 0.90 12.28; O70 3.28 3.61 12.35; Co84 1.53 -0.90 12.81; Co85 3.24 1.75 12.91; Co88 4.85 -0.99 12.75; O111 1.90 -0.99 14.65; Mo121 3.04 -0.18 15.77; O122 3.24 1.26 14.77; F123 4.60 -0.98 14.68; F124 4.44 0.24 16.95; F125 1.78 0.43 16.98; F126 3.22 -1.97 16.58"}, "reactions": [{"sort": "scission of its Mo–F bond", "equation": "MoOF₄ → MoOF₃* + F*", "reacting_bonds": {"where_the_path's_search_began": "with the molecule's Mo brought to an OH bonded to two Co, and its F to a Co atom bonded to four O", "bonds_to_form": ["Mo121–O113", "F123–Co94"], "bonds_to_break": ["Mo121–F123"]}, "outcome": "One saddle was found on the path.", "doubts": ["Some of these results are doubtful; see the notes after them."], "values": [{"quantity": "barrier, from the bound molecule to the highest saddle", "eV": {"r²SCAN+rVV10": 0.65, "HSE06-D3(BJ)": 0.75, "optB88-vdW": 0.66, "rev-vdW-DF2": 0.65}, "agreement": "The slab's 4 methods with dispersion span 0.10 eV, or 15% of r²SCAN+rVV10's value."}, {"quantity": "energy of the highest saddle, from the reactants apart", "eV": {"r²SCAN+rVV10": -2.22, "HSE06-D3(BJ)": -2.08, "optB88-vdW": -2.08, "rev-vdW-DF2": -1.9}, "agreement": "The slab's 4 methods with dispersion agree on the sign, and span 0.32 eV, or 14% of r²SCAN+rVV10's value."}, {"quantity": "reaction energy with all the products on the surface, from the reactants apart", "eV": {"r²SCAN+rVV10": -2.85, "HSE06-D3(BJ)": -2.48, "optB88-vdW": -2.59, "rev-vdW-DF2": -2.4}, "agreement": "The slab's 4 methods with dispersion agree on the sign, and span 0.45 eV, or 16% of r²SCAN+rVV10's value."}], "states": [{"state": "the path's start", "is": "a minimum", "energy_eV": -2.76, "lengths_Å": {"Mo121–O113": 1.78, "F123–Co94": 1.95, "Mo121–F123": 2.07}, "bonded_neighbours_Å": {"Co94": "O78 1.95, O74 1.95, O79 1.95, F123 1.95", "O113": "Mo121 1.78, Co89 1.88", "Mo121": "O122 1.77, O113 1.78, F125 1.85, F126 1.89, F124 1.97, F123 2.07", "F123": "Co94 1.95, Mo121 2.07"}, "bader_charges_e": {"Co94": 1.31, "O113": -1.01, "Mo121": 2.97, "F123": -0.74, "sum over the atoms from the gas": -0.71}, "moments_muB": {"cell": 0.0, "Co86": 2.62, "Co85": -2.61, "Co87": -2.57, "Co88": 2.56}, "gap_eV": {"r²SCAN+rVV10": 0.91, "HSE06-D3(BJ)": 2.31}, "dipole_e_Å": -1.55, "other_bonds_since_the_reactants": "Co85–O105, Co86–O107, Co93–O122 and H114–O115 formed, and Co93–O113, Co94–O115 and O113–H114 parted"}, {"state": "the saddle", "is": "a saddle", "energy_eV": -2.22, "lengths_Å": {"Mo121–O113": 1.78, "F123–Co94": 2.02, "Mo121–F123": 2.79}, "angles_deg": {"F123–Mo121–O113": 104, "Mo121–F123–Co94": 92}, "imaginary_wavenumber_per_cm": 95, "bonded_neighbours_Å": {"Co94": "O78 1.93, O79 1.96, O74 1.96, F123 2.02", "O113": "Mo121 1.78, Co89 1.91", "Mo121": "O122 1.74, O113 1.78, F125 1.85, F126 1.89, F124 1.93", "F123": "Co94 2.02, Co82 2.09"}, "bader_charges_e": {"Co94": 1.29, "O113": -1.0, "Mo121": 2.88, "F123": -0.78, "sum over the atoms from the gas": -0.77}, "moments_muB": {"cell": 0.0, "Co86": 2.63, "Co85": -2.61, "Co82": -2.6, "Co88": 2.57}, "gap_eV": {"r²SCAN+rVV10": 0.53, "HSE06-D3(BJ)": 1.5}, "dipole_e_Å": -1.21, "other_bonds_since_the_reactants": "Co82–F123, Co85–O105, Co86–O107, Co93–O122 and H114–O115 formed, and Co93–O113, Co94–O115 and O113–H114 parted"}, {"state": "the path's end", "is": "a minimum", "energy_eV": -2.85, "lengths_Å": {"Mo121–O113": 1.75, "F123–Co94": 2.2, "Mo121–F123": 4.11}, "bonded_neighbours_Å": {"Co94": "O78 1.96, O79 1.97, O74 2.03, F124 2.08, F123 2.20", "O113": "Mo121 1.75, Co89 1.95", "Mo121": "O122 1.74, O113 1.75, F126 1.86, F125 1.88, F124 2.04", "F123": "Co82 2.01, Co83 2.15, Co94 2.20"}, "bader_charges_e": {"Co94": 1.36, "O113": -0.97, "Mo121": 2.76, "F123": -0.78, "sum over the atoms from the gas": -1.0}, "moments_muB": {"cell": 0.0, "Co86": 2.62, "Co85": -2.62, "Co82": -2.61, "Co94": -2.58}, "gap_eV": {"r²SCAN+rVV10": 0.05, "HSE06-D3(BJ)": 0.46}, "dipole_e_Å": -1.07, "other_bonds_since_the_reactants": "Co82–F123, Co83–F123, Co85–O105, Co86–O107, Co93–O122, Co94–F124 and H114–O115 formed, and Co93–O113, Co94–O115 and O113–H114 parted"}], "vibrations_at_its_top": {"method": "r²SCAN+rVV10, harmonic, with imaginary wavenumbers written as negative", "moving_atoms": "H2F4MoO3", "zero_point_energy_less_the_reactants_eV": 0.02, "wavenumbers_per_cm": [3476, 3184, 1657, 942, 874, 808, 791, 680, 637, 619, 534, 400, 376, 359, 355, 347, 308, 274, 263, 224, 205, 173, 151, 135, 108, 89, 82, 56, 44, -84]}, "positions_Å": {"the saddle": "O74 6.48 3.65 12.24; O78 9.56 3.64 12.07; O79 7.90 6.60 12.38; Co82 11.01 4.70 13.01; Co89 6.37 1.81 12.91; Co93 9.53 1.84 12.71; Co94 8.08 4.68 12.73; O113 6.95 2.26 14.66; Mo121 8.30 2.81 15.68; O122 9.57 2.26 14.64; F123 9.35 4.97 14.26; F124 7.29 4.45 15.88; F125 8.06 1.45 16.90; F126 9.38 3.65 16.99", "the path's end": "O74 6.48 3.59 12.25; O78 9.56 3.74 12.21; O79 7.89 6.56 12.39; Co82 11.10 4.81 12.95; Co83 9.58 7.46 13.02; Co89 6.30 1.74 12.79; Co93 9.51 1.90 12.76; Co94 8.03 4.68 12.99; O113 6.48 1.74 14.73; Mo121 7.87 2.26 15.66; O122 9.32 2.23 14.70; F123 9.68 5.61 14.11; F124 7.51 4.14 14.92; F125 8.20 0.66 16.58; F126 7.65 3.15 17.29"}, "notes_on_the_results": {"doubts": ["By the path's start, Co86–O107 formed, and O113–H114 parted too. The energies include that.", "By the saddle, Co85–O105 formed too. The energies include that."]}}, {"sort": "addition of the face's O–H to its oxo ligand", "equation": "O–H* + MoOF₄ → O–MoF₄(OH)*", "reacting_bonds": {"where_the_path's_search_began": "at an OH bonded to two Co, with the proton of a neighbour, an OH bonded to two Co", "bonds_to_form": ["H116–O122", "Mo121–O113"], "bonds_to_break": ["O115–H116"], "pairs_that_the_search_drew_together": ["H114–O115"], "bonds_free_to_break_or_stay": ["O113–H114"]}, "outcome": "One saddle was found on the path. The product has a lower form, which a learned potential found and DFT relaxed, and the way to it wasn't calculated. The reaction energy is that form's.", "doubts": ["Some of these results are doubtful; see the notes after them."], "values": [{"quantity": "barrier, from the bound molecule to the highest saddle", "eV": {"r²SCAN+rVV10": 0.87, "HSE06-D3(BJ)": 1.68, "optB88-vdW": 1.19, "rev-vdW-DF2": 1.24}, "agreement": "The slab's 4 methods with dispersion span 0.81 eV, or 93% of r²SCAN+rVV10's value."}, {"quantity": "energy of the highest saddle, from the reactants apart", "eV": {"r²SCAN+rVV10": -1.99, "HSE06-D3(BJ)": -1.15, "optB88-vdW": -1.54, "rev-vdW-DF2": -1.3}, "agreement": "The slab's 4 methods with dispersion agree on the sign, and span 0.84 eV, or 42% of r²SCAN+rVV10's value."}, {"quantity": "reaction energy with all the products on the surface, from the reactants apart", "eV": {"r²SCAN+rVV10": -2.36, "HSE06-D3(BJ)": -1.43, "optB88-vdW": -1.8, "rev-vdW-DF2": -1.51}, "agreement": "The slab's 4 methods with dispersion agree on the sign, and span 0.93 eV, or 39% of r²SCAN+rVV10's value."}], "notes": ["HSE06-D3(BJ)'s values are less sure, since the program warned of the saddle, the path's end and the settled product (dispersion reference change).", "optB88-vdW's values are less sure, since the program warned of the settled product (changed order)."], "states": [{"state": "the saddle", "is": "a saddle", "energy_eV": -1.99, "lengths_Å": {"H116–O122": 1.17, "Mo121–O113": 1.78, "O115–H116": 1.26, "H114–O115": 0.97, "O113–H114": 3.82}, "angles_deg": {"O115–H116–O122": 171, "H114–O113–Mo121": 87}, "imaginary_wavenumber_per_cm": 845, "bonded_neighbours_Å": {"O113": "Mo121 1.78, Co89 2.01", "H114": "O115 0.97", "O115": "H114 0.97, Co94 2.13, Co90 2.17", "H116": "O122 1.17", "Mo121": "O113 1.78, O122 1.79, F125 1.87, F126 1.90, F123 2.10, F124 2.24", "O122": "H116 1.17, Mo121 1.79"}, "bader_charges_e": {"O113": -1.03, "H114": 0.56, "O115": -1.22, "H116": 0.64, "Mo121": 2.77, "O122": -0.99, "sum over the atoms from the gas": -1.09}, "moments_muB": {"cell": 0.0, "Co85": -2.65, "Co88": 2.64, "Co86": 2.62, "Co87": -2.61}, "gap_eV": {"r²SCAN+rVV10": 0.06, "HSE06-D3(BJ)": 0.58}, "dipole_e_Å": -0.77, "other_bonds_since_the_reactants": "Co85–O105, Co85–F123, Co86–O107, Co87–O109, Co88–O111, Co88–F124, Co92–F124 and Co93–O119 formed"}, {"state": "the settled product", "bonded_neighbours_Å": {"O113": "Mo121 1.77, Co89 2.02", "H114": "O115 0.97", "O115": "H114 0.97, Co94 2.07, Co90 2.07, Co95 2.20", "H116": "O122 0.97", "Mo121": "O113 1.77, O122 1.91, F125 1.90, F126 1.91, F123 2.07, F124 2.20", "O122": "H116 0.97, Mo121 1.91"}, "bader_charges_e": {"O113": -1.02, "H114": 0.6, "O115": -1.27, "H116": 0.57, "Mo121": 2.68, "O122": -1.1}, "moments_muB": {"cell": 0.0, "Co88": 2.65, "Co86": 2.63, "Co85": -2.63, "Co95": 2.63}, "gap_eV": {"r²SCAN+rVV10": 0.04, "HSE06-D3(BJ)": 0.88}, "dipole_e_Å": -0.69}], "notes_on_the_results": {"doubts": ["By the path's start, Co86–O107, Co88–F124 and Co92–F124 formed, and Mo121–F124 parted too. The energies include that.", "The program warned of the electronic state or energy of the settled product (changed order)."]}}], "other_sorts_that_were_searched": [{"sort": "exchange of its F with the face's O–H", "equation": "O–H* + MoOF₄ → O–MoOF₃* + HF", "outcome": "The potential ranked it behind those above, so DFT didn't follow it."}], "rates": {"about": "Rates are by transition-state theory, from each named method's energies on r²SCAN+rVV10's structures, with a value for each temperature. The spread is the range of the methods' logarithms. rev-vdW-DF2 and optB88-vdW are close kin, so their agreement shows little. Gases are ideal, with their translation, rigid rotation, symmetry number and spin. Calculated vibrations are r²SCAN+rVV10's harmonic ones, of the whole molecule and of the surface's light atoms that it engages. A small imaginary one counts as real, and any under 50 cm⁻¹ is raised to that. Estimated vibrations come from a rule of ours, which turns a gas's rigid motions into soft vibrations and is fitted to calculated ones, so their prefactors are only typical ones. On 919 calculated states, most of them outside that fit, it misses the free energy's thermal part by 12% on average (about 13-fold in a rate at 280 °C), and by far more with bulky ligands, so it's shifted to match a like calculated state where there is one. Every site is taken to cover 0.2 nm², to match the calculated one, to ignore its neighbours and to trap each molecule that strikes it while it's empty. Desorption follows from that by detailed balance. “At once” marks a constant over kT/h, about 10¹³ s⁻¹, where this theory fails and no spread is given. A reaction's rate is how fast an unreacted site is converted for good, if that were its only reaction. A product can fall back until its by-product leaves, or until a further step uses it up, which is assumed to take a second. Only the time that a site spends unreacted is counted, so a rate can exceed that step's. The rate includes the wait for a molecule, so it can't exceed the collisions, and methods that all reach that limit may still differ on the barrier. Tunnelling, other conformers and a weakly bound molecule's free gliding are left out, so the spread isn't the whole error. These are single steps on an ideal face, and not rates of growth.", "celsius": [150, 250, 350, 450], "gas_pressure_Pa": 10, "log10_collisions_with_a_site_per_second": [4.3, 4.2, 4.2, 4.2], "the_whole_molecule": {"vibrations": "calculated", "entropy_of_adsorption_J_per_mol_K_at_250_C_and_1_bar": -183, "desorption": {"log10_prefactor_per_second_at_250_C": 17.6, "arrhenius_activation_energy_eV_at_250_C": {"r²SCAN+rVV10": 2.76, "rev-vdW-DF2": 2.45, "optB88-vdW": 2.64, "HSE06-D3(BJ)": 2.73}, "log10_rate_constant_per_second": {"r²SCAN+rVV10": [-15.4, -9.0, -4.8, -1.7], "rev-vdW-DF2": [-11.6, -6.0, -2.2, 0.5], "optB88-vdW": [-13.8, -7.8, -3.8, -0.8], "HSE06-D3(BJ)": [-14.9, -8.7, -4.5, -1.5], "spread": [3.8, 3.0, 2.6, 2.2]}}, "log10_share_of_sites_taken_if_it_did_not_react": {"r²SCAN+rVV10": [0.0, 0.0, 0.0, 0.0], "rev-vdW-DF2": [0.0, 0.0, 0.0, 0.0], "optB88-vdW": [0.0, 0.0, 0.0, 0.0], "HSE06-D3(BJ)": [0.0, 0.0, 0.0, 0.0], "spread": [0.0, 0.0, 0.0, 0.0]}}, "reactions": [{"equation": "MoOF₄ → MoOF₃* + F*", "note": "By r²SCAN+rVV10 at 150 °C its product mostly falls back, so its rate rests on the assumed further step, and would be higher if that is quicker.", "vibrations": "calculated", "over_its_transition_state_from_the_bound_molecule": {"log10_prefactor_per_second_at_250_C": 13.0, "arrhenius_activation_energy_eV_at_250_C": {"r²SCAN+rVV10": 0.65, "rev-vdW-DF2": 0.65, "optB88-vdW": 0.66, "HSE06-D3(BJ)": 0.75}, "log10_rate_constant_per_second": {"r²SCAN+rVV10": [5.3, 6.7, 7.7, 8.5], "rev-vdW-DF2": [5.2, 6.7, 7.7, 8.4], "optB88-vdW": [5.1, 6.6, 7.7, 8.4], "HSE06-D3(BJ)": [4.0, 5.8, 6.9, 7.8], "spread": [1.3, 0.9, 0.8, 0.7]}}, "log10_reverse_rate_constant_per_second": {"r²SCAN+rVV10": [4.9, 6.3, 7.3, 8.0], "rev-vdW-DF2": [6.5, 7.6, 8.4, 9.0], "optB88-vdW": [6.3, 7.5, 8.3, 8.9], "HSE06-D3(BJ)": [7.7, 8.6, 9.2, 9.7], "spread": [2.8, 2.3, 1.9, 1.7]}, "log10_rate_of_first_reaching_its_product_per_site_per_second": {"r²SCAN+rVV10": [4.2, 4.2, 4.2, 4.2], "rev-vdW-DF2": [4.2, 4.2, 4.2, 4.2], "optB88-vdW": [4.2, 4.2, 4.2, 4.2], "HSE06-D3(BJ)": [3.8, 4.2, 4.2, 4.2], "spread": [0.4, 0.0, 0.0, 0.0]}, "log10_rate_per_site_per_second_if_it_were_the_only_reaction": {"r²SCAN+rVV10": [0.4, 0.4, 0.4, 0.4], "rev-vdW-DF2": [-1.2, -0.9, -0.7, -0.5], "optB88-vdW": [-1.2, -0.9, -0.6, -0.5], "HSE06-D3(BJ)": [-3.7, -2.9, -2.3, -1.9], "spread": [4.1, 3.3, 2.7, 2.3]}}, {"equation": "O–H* + MoOF₄ → O–MoF₄(OH)*", "note": "By r²SCAN+rVV10 at 150 °C its product mostly falls back, so its rate rests on the assumed further step, and would be higher if that is quicker.", "vibrations": "calculated and estimated", "over_its_transition_state_from_the_bound_molecule": {"log10_prefactor_per_second_at_250_C": 13.2, "log10_rate_constant_per_second": {"r²SCAN+rVV10": [4.4, 6.1, 7.2, 8.1], "rev-vdW-DF2": [0.0, 2.5, 4.2, 5.5], "optB88-vdW": [0.6, 3.0, 4.6, 5.8], "HSE06-D3(BJ)": [-5.2, -1.7, 0.7, 2.4], "spread": [9.6, 7.8, 6.5, 5.7]}}, "log10_rate_per_site_per_second_if_it_were_the_only_reaction": {"r²SCAN+rVV10": [-5.5, -4.3, -3.6, -3.0], "rev-vdW-DF2": [-11.8, -9.5, -7.9, -6.7], "optB88-vdW": [-10.6, -8.5, -7.0, -6.0], "HSE06-D3(BJ)": [-16.1, -13.0, -10.8, -9.2], "spread": [10.6, 8.7, 7.2, 6.2]}}]}, "notes_on_the_results": {"doubts": ["The face has rearranged under the bound molecule, in that 2 of its Co–O and 1 of its O–H bonds parted. The binding includes that, and no barrier to it was searched for."]}, "run_times": ["placing of the adsorbate's starts, by geometry alone: 3 s on 4 vCPUs (Intel Xeon).", "relaxations with a learned potential, and not DFT, 2 runs (126 atoms): 1 to 33 s each on one shared H100.", "anneals by molecular dynamics, and relaxations with a learned potential, and not DFT, 3 runs (126 atoms): 41 to 51 s each on one shared H100.", "search for poses with the learned potential PET-MAD-S 1.6.0 and D3 (126 atoms): 1,537 s on 16 vCPUs (Intel Xeon).", "search for poses with the learned potential PET-OMat-S 1.0.0 and D3 (126 atoms): 747 s on 16 vCPUs (AMD EPYC).", "r²SCAN+rVV10 relaxation in our DFT code, with the learned potential PET-MAD, given Zn for Co, choosing the steps (120 atoms): 29 s on one H200.", "r²SCAN+rVV10 single point in our DFT code, with a search for lower electronic states, 12 runs (120 to 126 atoms): 270 to 2,852 s each on 16 vCPUs (AMD EPYC, Intel Xeon).", "r²SCAN+rVV10 relaxation of a molecule in our DFT code, with the learned potential PET-MAD choosing the steps (6 atoms): 30 s on 8 vCPUs (AMD EPYC).", "r²SCAN+rVV10 single point of a molecule in our DFT code, with a search for lower electronic states (6 atoms): 47 s on 8 vCPUs (AMD EPYC).", "r²SCAN+rVV10 relaxation in our DFT code, with the learned potential PET-MAD, given Zn for Co, choosing the steps, 9 runs (120 to 126 atoms): 536 to 5,395 s each on 16 vCPUs (AMD EPYC, Intel Xeon).", "r²SCAN+rVV10 relaxation in our DFT code, with the learned potential PET-MAD, given Zn for Co, choosing the steps (120 atoms): 140 s on one H100.", "search for the step's paths with the learned potential PET-MAD and D3(BJ), 3 runs (126 atoms): 3,214 to 4,657 s each on 32 vCPUs (Intel Xeon).", "first guesses at the step's saddles with the learned potential PET-MAD and D3(BJ), 3 runs (126 atoms): 252 to 269 s each on 16 vCPUs (Intel Xeon).", "searches for saddles and their ends with a learned potential, and not DFT, 9 runs (126 atoms): 40 to 605 s each on one shared H100.", "turning groups about their bonds, with no energies, 3 runs: 2 s each on 4 vCPUs (Intel Xeon).", "checks of the proposed structures with the learned potential PET-MAD and D3(BJ), 3 runs (126 atoms): 362 to 587 s each on 8 vCPUs (AMD EPYC, Intel Xeon).", "r²SCAN+rVV10 search for saddles and their ends in our DFT code, with the learned potential PET-MAD, given Zn for Co, choosing the steps, 6 runs (126 atoms): 3,201 to 28,654 s each on 16 vCPUs (AMD EPYC, Intel Xeon).", "rev-vdW-DF2 single point of a molecule in our DFT code, with a search for lower electronic states (6 atoms): 29 s on 8 vCPUs (AMD EPYC).", "optB88-vdW single point of a molecule in our DFT code, with a search for lower electronic states (6 atoms): 25 s on 8 vCPUs (AMD EPYC).", "HSE06-D3(BJ) single point of a molecule in our DFT code, with a search for lower electronic states (6 atoms): 33 s on 8 vCPUs (AMD EPYC).", "rev-vdW-DF2 single point in our DFT code, with a search for lower electronic states, 3 runs (120 to 126 atoms): 241 to 648 s each on 16 vCPUs (AMD EPYC, Intel Xeon).", "optB88-vdW single point in our DFT code, with a search for lower electronic states, 3 runs (120 to 126 atoms): 98 to 1,145 s each on 16 vCPUs (AMD EPYC, Intel Xeon).", "HSE06-D3(BJ) single point in our DFT code, with a search for lower electronic states, 3 runs (120 to 126 atoms): 1,263 to 12,029 s each on 16 vCPUs (AMD EPYC, Intel Xeon).", "rev-vdW-DF2 single points on 3 structures in our DFT code, with a search for lower electronic states, 2 runs (126 atoms): 657 to 1,151 s each on 16 vCPUs (AMD EPYC).", "optB88-vdW single points on 3 structures in our DFT code, with a search for lower electronic states, 2 runs (126 atoms): 1,660 to 2,467 s each on 16 vCPUs (AMD EPYC, Intel Xeon).", "HSE06-D3(BJ) single points on 3 structures in our DFT code, with a search for lower electronic states, 2 runs (126 atoms): 6,703 to 8,898 s each on 16 vCPUs (AMD EPYC).", "r²SCAN+rVV10 force constants by finite differences in our DFT code, 10 runs (120 to 126 atoms): 1,549 to 9,052 s each on 16 vCPUs (AMD EPYC, Intel Xeon).", "r²SCAN+rVV10 force constants by finite differences in our DFT code (6 atoms): 301 s on 8 vCPUs (Intel Xeon)."]}